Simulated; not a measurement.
{"formula": "GeO2", "space_group": "P3_121", "property": "a dopant's or impurity's charge states, levels and formation energy", "of": {"defect": "interstitial H"}, "series": ["Guests between the atoms in GeO2 (P3_121)", "H between the atoms in different crystals"], "results": {"r²SCAN": {"method": {"name": "r²SCAN supercell at one k-point, searched from several starting structures in PBEsol, with more supplied afterwards, corrected for its size, and set against HSE06's band edges, with the energies of the states that are stable or nearly so from a larger supercell of 162 atoms", "program": "VASP 6.6.1 for the supercells and the alignment of the band edges, and our DFT code for the host's permittivities, gap in HSE06 and competing phases, with our own scripts for the search, the relaxations and the size correction", "known_error": "As it's run here, this method wasn't tested against measurement for this sort of defect. Formation energies were checked only for 8 interstitial 3d metals in Si, and were 0.43 eV (16%) from measured ones on average, and mostly too low.", "formation_energies": "They are VASP's, all raised by 0.03 eV, which is our DFT code's difference from it on single points at a charge of +1, each with its own elements. That is because VASP's PAW files here are lighter. At a charge of 0 the shifted energy still lies about 0.11 eV below our DFT code's."}, "values": {"host_band_gap_in_HSE06_eV": 5.49, "stable_charges": null, "transition_levels": [{"charges": "+1/0", "above_valence_band_eV": null, "below_conduction_band_eV": null}, {"charges": "0/-1", "above_valence_band_eV": null, "below_conduction_band_eV": null}], "formation_energy_with_fermi_level_at_valence_band_top_eV": {"+1": -2.61, "0": null, "-1": 6.57}, "formation_energy_with_fermi_level_in_mid_gap_eV": 0.13, "growth_for_these_energies": {"favours_the_defect": "most", "chemical_potentials_from_elements_at_0_K_eV": {"H": -0.71}, "in_equilibrium_with": ["H₂ gas at 1000 K and 1 bar"]}, "unpaired_electrons": {"+1": 0, "0": 1, "-1": 0}}, "bader_charges": {"method": "Bader's partition of r²SCAN's density in our DFT code, on VASP's structures and spins, in units of e. They are usually much smaller than formal charges.", "by_the_cell's_charge": {"+1": {"guest": 0.66, "nearest_neighbours": [{"element": "O", "count": 1, "mean_charge": -1.27, "in_the_perfect_crystal": -1.27}]}, "−1": {"guest": 0.6, "nearest_neighbours": [{"element": "O", "count": 1, "mean_charge": -1.27, "in_the_perfect_crystal": -1.27}]}}}, "second_code": {"method": "Our DFT code repeated the stable states in r²SCAN as single points on VASP's structures and spins, with its own PAW files and its own energies of the elements. It then searched each for a lower electronic state, with the spin free and the atoms held. The structures, the band edges, any change in a larger supercell and any hydrogen-like estimate are taken from the first calculation, so those aren't checked. For a localised carrier only the closed shell at its structure was repeated, since its energy is taken from that.", "formation_energy_from_the_elements_in_mid_gap": {"VASP_eV": -0.61, "dft_eV": -0.58, "difference_as_percent": 5.1}, "search_by_charge": {"+1": "It found no state more than 0.05 eV lower.", "−1": "It found no state more than 0.05 eV lower."}}}, "HSE06": {"method": {"name": "HSE06 supercell at one k-point, with the atoms relaxed from where r²SCAN left them after a search in PBEsol, and from the structures that were supplied afterwards, and corrected for its size, with r²SCAN's changes of energy in a larger supercell of 162 atoms", "program": "Our DFT code, after the semilocal runs in VASP 6.6.1, with our own scripts for the search, the relaxations and the size correction", "known_error": "As it's run here, this method wasn't tested against measurement for this sort of defect."}, "values": {"host_band_gap_eV": 5.59, "stable_charges": [1, -1], "transition_levels": [{"charges": "+1/-1", "above_valence_band_eV": 4.82, "below_conduction_band_eV": 0.76}]}}, "DD-RSH-CAM": {"method": {"name": "DD-RSH-CAM supercell at one k-point, with the atoms relaxed from where r²SCAN left them after a search in PBEsol, and from the structures that were supplied afterwards, and corrected for its size, with r²SCAN's changes of energy in a larger supercell of 162 atoms", "program": "Our DFT code, after the semilocal runs in VASP 6.6.1, with our own scripts for the search, the relaxations and the size correction", "known_error": "As it's run here, this method wasn't tested against measurement for this sort of defect."}, "values": {"host_band_gap_eV": 8.38, "stable_charges": [1, -1], "transition_levels": [{"charges": "+1/-1", "above_valence_band_eV": 6.72, "below_conduction_band_eV": 1.66}]}}}, "agreement": "The functionals HSE06 and DD-RSH-CAM agree that this defect can turn positive (a donor level) or negative (an acceptor level), and that it is stable at a charge of +1 and −1. A level counts here however deep it is, and needn't dope the crystal. The defect has no settled list of charges in r²SCAN. The one level that can be compared is (+1/−1): HSE06 and DD-RSH-CAM put it 86% and 80% of the way up their gaps, and differ by 6% of the gap. Levels that aren't settled in r²SCAN are left out of this comparison, and may differ more. These results aren't independent: they share the structures that were supplied, the hybrids otherwise start from r²SCAN's structures and spins, or from each other's, and try no other charge, and r²SCAN takes HSE06's band edges.", "formation_energy_from_the_elements_in_mid_gap": {"about": "The guest comes from its element at 0 K, and any atom that it replaces returns to its own, so no compound limits their chemical potentials. The Fermi level is in the middle of HSE06's gap, and each method has its own lowest charge there. The elements have r²SCAN's structures and magnetic orders in each method, but for weak moments and moves worth under 0.05 eV, and any change that r²SCAN found in a larger supercell is added in each. Unless it's noted otherwise, the r²SCAN and rev-vdW-DF2 values are VASP's, shifted by our DFT code's difference from it on single points in r²SCAN. The HSE06 value comes from the same code and supercells as its levels, with no dispersion forces. The rev-vdW-DF2 value comes from single points in VASP on r²SCAN's structures and spins, at each charge within 0.5 eV of the lowest in r²SCAN. HSE06's and rev-vdW-DF2's formation energies haven't been checked against measurements.", "r²SCAN": {"program": "VASP, shifted towards our DFT code", "charge": 1, "energy_eV": -0.58}, "HSE06": {"program": "our DFT code", "charge": 1, "energy_eV": -0.61, "by_charge_with_fermi_level_at_valence_band_top_eV": {"+1": -3.4, "−1": 6.25}}, "rev-vdW-DF2": {"program": "VASP, shifted towards our DFT code", "charge": 1, "energy_eV": -0.74}, "agreement": {"on_the_sign": "they agree", "spread_eV": 0.16, "spread_as_percent_of_the_mean_size": 25}}, "explaining_quantities": {"about": "These are for the first supercell, and the charges that came out stable, except those whose energy is only an estimate. Each functional relaxes from the last one's structure, and stops once it's predicted to gain under 8 meV more (16 in r²SCAN, after its first step), so distances may be a few hundredths of an Å off its own minimum, or still the last one's. One k-point can split bonds that should be equal, by as much as 6% for a soft centre in a narrow gap, and so a splitting of that size doesn't show a real distortion. A guest's move off its site may be false too. Orbitals are Kohn–Sham ones at the supercell's one k-point, which misses the band edges, and count from that functional's own valence-band top with no correction for the cell's charge, so they aren't transition levels. The nearest atoms needn't all be bonded.", "host_band_edges_on_r²SCAN's_structure_with_the_mean_potentials_aligned": {"r²SCAN": {"valence_band_top_eV": 0.0, "conduction_band_bottom_eV": 4.24}, "HSE06": {"valence_band_top_eV": -0.88, "conduction_band_bottom_eV": 4.61}}, "host_static_permittivity_in_r²SCAN_principal_values": [5.9, 5.9, 6.0], "r²SCAN": {"moments_and_shares": "within VASP's atomic spheres", "by_charge": {"+1": {"is_settled": false, "nearest_atoms_Å": {"O": [1.02, 1.81], "Ge": [2.42, 2.45]}, "largest_move_of_a_host_atom_Å": 0.39, "the_cell's_moment_μB": 0, "highest_filled_orbital": {"eV": 0.02, "percent_on_the_guest": 0}, "lowest_empty_orbital": {"eV": 4.37, "percent_on_the_guest": 0}}, "0": {"is_settled": false, "nearest_atoms_Å": {"O": [1.0, 1.79, 2.74], "Ge": [2.4]}, "largest_move_of_a_host_atom_Å": 0.67, "percent_of_the_trapped_carrier_on_the_guest": 1}, "-1": {"is_settled": false, "nearest_atoms_Å": {"O": [0.98, 1.8, 2.5], "Ge": [2.44]}, "largest_move_of_a_host_atom_Å": 1.34, "the_cell's_moment_μB": 0, "highest_filled_orbital": {"eV": 1.42, "percent_on_the_guest": 0}, "lowest_empty_orbital": {"eV": 4.67, "percent_on_the_guest": 0}}}}, "HSE06": {"moments_and_shares": "Hirshfeld's and Voronoi's, in our DFT code", "by_charge": {"+1": {"nearest_atoms_Å": {"O": [1.0, 1.86], "Ge": [2.39, 2.43]}, "largest_move_of_a_host_atom_Å": 0.39, "the_cell's_moment_μB": 0, "highest_filled_orbital": {"eV": -0.05, "percent_on_the_guest": 0}, "lowest_empty_orbital": {"eV": 5.92, "percent_on_the_guest": 1}}, "-1": {"nearest_atoms_Å": {"O": [0.97, 1.83, 2.47], "Ge": [2.41]}, "largest_move_of_a_host_atom_Å": 1.37, "the_cell's_moment_μB": 0, "highest_filled_orbital": {"eV": 1.88, "percent_on_the_guest": 2}, "lowest_empty_orbital": {"eV": 6.24, "percent_on_the_guest": 0}}}}, "DD-RSH-CAM": {"moments_and_shares": "Hirshfeld's and Voronoi's, in our DFT code", "by_charge": {"+1": {"nearest_atoms_Å": {"O": [0.97, 1.89], "Ge": [2.36, 2.39]}, "largest_move_of_a_host_atom_Å": 0.41, "the_cell's_moment_μB": 0, "highest_filled_orbital": {"eV": -0.06, "percent_on_the_guest": 0}, "lowest_empty_orbital": {"eV": 8.73, "percent_on_the_guest": 2}}, "-1": {"nearest_atoms_Å": {"O": [0.96, 1.86, 2.42], "Ge": [2.36]}, "largest_move_of_a_host_atom_Å": 1.41, "the_cell's_moment_μB": 0, "highest_filled_orbital": {"eV": 2.6, "percent_on_the_guest": 2}, "lowest_empty_orbital": {"eV": 9.06, "percent_on_the_guest": 1}}}}}, "structure": {"host": {"relaxed_in": "r²SCAN", "relaxed_by": "our DFT code", "cell": {"a": 4.988, "c": 5.674}, "sites": [["Ge", "3a", 0.4511, 0, "1/3"], ["O", "6c", 0.093, 0.6968, 0.4232]], "starting_structure": "a measured one from the Crystallography Open Database"}, "defect_in_r²SCAN": {"supercell_vectors_Å": [[-4.988, -8.639, 0.0], [-9.975, 0.0, 0.0], [0.0, 0.0, -11.349]], "the_16_nearest_atoms_from_the_guest_by_charge_Å": {"+1, not settled": [["O", -0.02, 1.0, -0.19], ["O", 0.04, -1.78, 0.34], ["Ge", -1.69, 1.49, -0.89], ["Ge", 0.98, 1.95, 1.11], ["O", -2.23, -0.1, -1.39], ["O", 0.78, 0.86, 2.46], ["O", -2.22, -0.7, 1.48], ["Ge", -1.57, -2.26, 0.98], ["Ge", 0.93, -2.71, -0.92], ["O", 0.79, -1.72, -2.37], ["O", 2.76, -0.04, -1.36], ["O", 2.84, -0.75, 1.5], ["O", -2.41, 2.24, 0.51], ["Ge", 1.85, -0.4, -2.85], ["O", 2.56, 2.24, 0.44], ["O", 0.82, 0.96, -3.27]], "0, not settled": [["O", 0.14, 0.94, -0.31], ["O", -0.14, -1.78, 0.16], ["Ge", 0.92, 2.02, 0.9], ["O", 0.75, 1.11, 2.39], ["O", -2.38, -0.6, 1.23], ["Ge", -1.66, 1.84, -1.26], ["O", -2.38, 0.22, -1.64], ["Ge", -1.78, -2.17, 0.72], ["Ge", 0.75, -2.57, -1.17], ["O", 2.63, -0.64, 1.28], ["O", 0.6, -1.5, -2.57], ["O", 2.71, 0.13, -1.66], ["Ge", 1.72, -0.31, 2.76], ["Ge", 1.66, -0.18, -3.05], ["O", 2.5, 2.4, 0.25], ["O", -2.5, 2.42, 0.24]], "-1, not settled": [["O", 0.15, -0.75, 0.61], ["O", -0.08, 1.55, -0.91], ["Ge", -1.38, -1.99, 0.23], ["O", 0.7, 1.49, 1.89], ["Ge", 1.41, -0.15, 2.11], ["Ge", 0.79, 2.42, 0.4], ["O", -2.48, -0.6, 0.64], ["Ge", -1.72, 1.8, -1.53], ["O", 2.74, -0.41, 0.95], ["Ge", 0.43, -2.62, -1.35], ["O", -2.3, 0.22, -2.07], ["O", 0.43, -1.48, -2.78], ["O", 2.55, 0.2, -1.95], ["O", 0.54, -1.47, 2.9], ["O", -2.57, 2.47, -0.16], ["O", 2.43, 2.62, -0.21]]}}}, "notes": {"on all the methods": ["Charges from +1 to −1 were calculated, in a supercell of 72 atoms whose images lie 10.0 Å apart. There, at one mean-value k-point, away from Γ, VASP relaxed 34 defect structures with PBEsol, and then, with r²SCAN, the best at each charge that the defect held. A relaxation stops, often at its first step in the second functional, once it is predicted to gain under 4 meV more in the first or 8 meV in the second (16 after its first step), and that gain is counted. One that runs out of steps may have up to 50 meV left. The size correction (after Kumagai and Oba) uses a static permittivity of 5.9 to 6.0 by axis. Of the structures in PBEsol, 16 began from random places, at charges of +1 and −1, and six of these came to no usable end. Where PBEsol left other forms near the best there, the lowest few were relaxed in r²SCAN too. Last, two in PBEsol began from the best structure of a nearby charge. That stage, with its finds carried to nearby charges, lowered the first supercell's own state by 0.06 eV at +1. Since the first supercell's size can decide between close structures, two more of them, at a charge of −1, were relaxed in r²SCAN in a larger one too. No clearly lower state came of that. After all that, one more structure was supplied, since other runs of ours suggested a lower state or a further stable charge. At −1 there was one from a separate search of ours for the same defect, in r²SCAN and HSE06, whose moves of the atoms were copied from a wider supercell. That one was relaxed in r²SCAN in the first supercell and, if it was sound there, in the larger one, which decides. That lowered r²SCAN's own state by 0.62 eV at −1. No such find was supplied at other charges, whose changes in the larger supercell stay as they were.", "Only the nearest neighbours are listed, so longer bonds may be left out.", "Every value leaves out spin–orbit coupling, which in r²SCAN hardly changes the host's gap.", "The host was relaxed with its symmetry kept. On a coarser k-mesh that both codes took, VASP's gap with the supercell's PAW files differs from our DFT code's in HSE06 by −0.032 eV (−0.6%), and in DD-RSH-CAM by −0.039 eV (−0.5%).", "DD-RSH-CAM's share of exact exchange comes from the electronic permittivity in r²SCAN, and wasn't made self-consistent. Fitted to the screening in the random-phase approximation on r²SCAN's bands, its inverse range is 1.37 Å⁻¹.", "The search can still miss a lower structure. In 91 settled defects of a random sample, twelve further random starting structures at each charge that they held lowered the least energy at some Fermi level by over 0.1 eV in 11, in r²SCAN's first supercell. The median of those falls was 0.4 eV (17% of the gap), and the largest 1.9 eV. Counting unstable charges too, 27 of 424 states fell by over 0.1 eV. This record's values include no such further random structures.", "At a charge of +1, the stage with random starts replaced the search's earlier state, for a gain of under 0.5 eV. That earlier state didn't go on to any larger supercell or hybrid, where it could be the lower. ", "To scale any error here, 0.1 eV is 1.8% of this crystal's gap in HSE06. The tests and other runs of ours that the methods' notes cite mostly used earlier builds of the programs."], "on r²SCAN": ["Aligned by the mean electrostatic potential, HSE06's valence-band top lies 0.88 eV below r²SCAN's, and its conduction-band bottom 0.37 eV above r²SCAN's, whose gap is 4.24 eV with the supercell's settings. Unless it is said below, a deep level stays put while those edges move, so its depth changes by that edge's shift.", "With r²SCAN, VASP also relaxed the states that are stable or nearly so in a larger supercell, of 162 atoms whose images lie 14.3 Å apart, and corrected them likewise. That changed their energies by −0.01 eV at +1, −0.01 eV at 0 with the electron trapped and +0.07 eV at −1. The results include those changes, while the structures and the relaxation that follows a capture are the first cell's. Any other charge takes the change of the nearest one that was repeated without a trapped carrier. Counting from the valence-band top, the first cell alone gave (+1/0) at 4.47 eV; (0/−1) at 4.64 eV. Not all of that is settled.", "The charges' crossing (+1/−1) lies 4.59 eV above the valence-band top.", "At a charge of +1, it has 1 O at 1.02 Å. At a charge of −1, it has 1 O at 0.98 Å, and one O atom has moved 1.3 Å towards it. At a charge of 0 the defect has the localised electron. 40% of its orbital is on one Ge, with 44% in all on four O nearby. The Ge's 4 bonds to O, of 1.74 to 1.88 Å, lengthen by between 0.06 and 0.34 Å. At one O, the angle between its two bonds closes from 135° to 114°.", "The following capture's numbers are only for information, and aren't settled, since the energy of one of its two charges isn't. At a charge of 0 the defect can capture a hole from the valence-band top, which frees 4.47 eV. The atoms then move, by 5.6 amu^½ Å in mass-weighted distance, and give 2.01 eV to phonons, so the emission peaks at 2.45 eV. Of that relaxation, 0.31 eV is the correction for the cell's size, mostly for the ions' polarisation beyond it. The motion and its forces are only those within the cell. By the forces that set off that motion, the phonons' mean energy is 58 meV, and so the Huang–Rhys factor is 35. That makes the band 0.81 eV wide at half its height in the cold, and 0.90 eV at 300 K. The two states' parabolas cross 0.75 eV up, which is the classical barrier to capture without light. Any error in HSE06's gap passes into these energies.", "At a charge of 0 the electron is loosely trapped. In our tests such ones came out up to 1.1 eV deeper than in HSE06, so that charge's energy and levels aren't settled. H is bonded at −1 as it is at +1, so it isn't a hydride there, and the two electrons are on the host.", "These numbers aren't settled, and are only for information. The charges that came out stable are +1, 0 and −1. With the Fermi level at the valence-band top, the formation energy came out at 1.85 eV at a charge of 0. A localised carrier's energy is from an orbital of the distorted cell without it, and moves with its band edge from r²SCAN to HSE06. Counted from the valence-band top, the runs put the level (+1/0) at 4.47 eV and the level (0/−1) at 4.71 eV.", "H₂ is taken as no richer than at 1000 K and 1 bar, and all else is at 0 K. With the Fermi level less than 2.61 eV above the valence-band top its energy is below zero, so it would form until it had pushed the Fermi level back.", "HSE06 often makes so wide a gap too narrow, by a few tenths of an eV or, in the widest, by over 2 eV, so levels may lie further from one edge or both than is given, and one just inside the true gap may be missed. The edges' error also passes into the formation energies of charged states, and of those with a shallow or localised carrier.", "The chemical potentials rest on energies at 0 K in r²SCAN, by our DFT code, of the elements, the host and any competing phases, each relaxed within its symmetry and searched for lower magnetic states in small cells. Those phases were picked from lists of known and predicted crystals by earlier calculations and learned potentials' estimates, so one may have been missed. Unmeasured cells that seem to be only the host with a little of the guest weren't counted.", "Between the charges +1 and −1 this H's Bader charge changes by only 0.06 e, so the carriers that make that difference probably lie mostly on the host's atoms."], "on HSE06": ["Our DFT code then relaxed the perfect cell and four of the defect's structures in HSE06, on the same lattice. The perfect cell's atoms moved by up to 0.06 Å, which gained 0.80 eV, and the defect's structures were given the same moves beforehand. The valence-band top and the gap of 5.58 eV are HSE06's by our DFT code for the crystal's own cell, whose atoms were relaxed likewise, but on a k-mesh and with its symmetry kept. That widened the gap by 0.10 eV.", "At each structure's end our DFT code searched for a lower electronic state, with the net spin free. The atoms were held in that search, so it can miss a state that is lower only once they have moved. For the states that count it found none more than 0.03 eV lower.", "Last, this hybrid relaxed the defect straight from each supplied structure. At −1 that gave the state that counts, whose gain on relaxing is from there.", "With r²SCAN, VASP also relaxed the states that are stable or nearly so in a larger supercell, of 162 atoms whose images lie 14.3 Å apart, and corrected them likewise. That changed their energies by −0.01 eV at +1, −0.01 eV at 0 and +0.07 eV at −1. HSE06 wasn't run in that cell, and its energies at those charges are given the same changes. Any other charge takes the change of the nearest one that was repeated without a trapped carrier. Where its own electron is spread and not trapped, that state takes the change of the one without it.", "As the Fermi level rises through the gap, the defect's charge goes from +1 to −1. (+1/−1) lies 4.82 eV above the valence-band top and 0.76 eV below the conduction-band bottom. It takes more than one electron at once (negative U), and there the charge 0 lies 0.36 eV higher.", "Counting from the valence-band top, the study from r²SCAN's energies, in HSE06's gap of 5.49 eV on r²SCAN's structure, has (+1/0) at 4.47 eV; (0/−1) unsettled at 4.71 eV. That study's energy at a charge of 0 isn't plain r²SCAN's, whose self-interaction tends to spread a carrier. The trapped electron's energy is taken from its orbital, as calculated in the same structure without that carrier. Not all of that study's levels are settled.", "At a charge of +1, it has 1 O at 1.00 Å. At a charge of −1, it has 1 O at 0.97 Å, and one O atom has moved 1.4 Å towards it.", "The defect's own relaxation in HSE06 gained 0.06 eV at +1, 0.05 eV at 0 and 0.98 eV at −1. With self-interaction taken out, the study in r²SCAN traps an electron 1.02 eV from the conduction-band bottom, at a charge of 0. Methods can differ by half an eV or more on such a carrier, even on one structure.", "From H₂ gas at 1000 K and 1 bar, whatever else that would form, H⁺ costs −2.69 eV with the Fermi level at the valence-band top.", "The following capture's numbers are only for information, and aren't settled, since one of its two states isn't counted as stable. At a charge of −1 the defect can capture a hole from the valence-band top, which frees 4.47 eV. The atoms then move, by 11.5 amu^½ Å in mass-weighted distance, and give 2.60 eV to phonons, so the emission peaks at 1.87 eV. Of that relaxation, 0.28 eV is the correction for the cell's size, mostly for the ions' polarisation beyond it. The motion and its forces are only those within the cell. Any error in HSE06's gap passes into these energies. So this capture's relaxation may include a step from one well to another, which one pair of parabolas doesn't describe, and no phonon energy, Huang–Rhys factor, barrier or width is given. This capture is at the level (0/−1), 4.47 eV above the valence-band top and 1.12 eV below the conduction-band bottom. That isn't among the levels above, since the state at a charge of 0 misses being stable by 0.36 eV where it comes nearest. In that state, with one unpaired electron and 46% of the atoms' spin on one Ge, it has 1 O at 0.98 Å.", "HSE06 often makes so wide a gap too narrow, by a few tenths of an eV or, in the widest, by over 2 eV, so levels may lie further from one edge or both than is given, and one just inside the true gap may be missed."], "on DD-RSH-CAM": ["Our DFT code then relaxed the perfect cell and four of the defect's structures in DD-RSH-CAM, on the same lattice. The perfect cell's atoms moved by up to 0.12 Å, which gained 3.32 eV, and the defect's structures were given the same moves beforehand. The valence-band top and the gap of 8.38 eV are DD-RSH-CAM's by our DFT code for the crystal's own cell, whose atoms were relaxed likewise, but on a k-mesh and with its symmetry kept. That widened the gap by 0.43 eV. DD-RSH-CAM's share of exact exchange falls from 100% at short range to 34% at long range, which is the inverse of the crystal's electronic permittivity, and is half way between at 0.3 Å.", "At each structure's end our DFT code searched for a lower electronic state, with the net spin free. The atoms were held in that search, so it can miss a state that is lower only once they have moved. For the states that count it found none more than 0.03 eV lower.", "Last, this hybrid relaxed the defect straight from each supplied structure. At −1 that gave the state that counts, whose gain on relaxing is from there.", "With r²SCAN, VASP also relaxed the states that are stable or nearly so in a larger supercell, of 162 atoms whose images lie 14.3 Å apart, and corrected them likewise. That changed their energies by −0.01 eV at +1, −0.01 eV at 0 and +0.07 eV at −1. DD-RSH-CAM wasn't run in that cell, and its energies at those charges are given the same changes. Any other charge takes the change of the nearest one that was repeated without a trapped carrier. Where its own electron is spread and not trapped, that state takes the change of the one without it.", "As the Fermi level rises through the gap, the defect's charge goes from +1 to −1. (+1/−1) lies 6.72 eV above the valence-band top and 1.66 eV below the conduction-band bottom. It takes more than one electron at once (negative U), and there the charge 0 lies 0.41 eV higher.", "Counting from the valence-band top, the study from r²SCAN's energies, in HSE06's gap of 5.5 eV, has (+1/0) at 4.47 eV; (0/−1) unsettled at 4.71 eV. That puts (+1/0) 1.02 eV below HSE06's conduction-band bottom. That study's energy at a charge of 0 isn't plain r²SCAN's, whose self-interaction tends to spread a carrier. The trapped electron's energy is taken from its orbital, as calculated in the same structure without that carrier. Not all of that study's levels are settled.", "At a charge of +1, it has 1 O at 0.97 Å. At a charge of −1, it has 1 O at 0.96 Å, and one O atom has moved 1.4 Å towards it.", "The defect's own relaxation in DD-RSH-CAM gained 0.18 eV at +1, 0.14 eV at 0 and 1.18 eV at −1. With self-interaction taken out, the study in r²SCAN traps an electron 1.02 eV from the conduction-band bottom, at a charge of 0. Methods can differ by half an eV or more on such a carrier, even on one structure.", "From H₂ gas at 1000 K and 1 bar, whatever else that would form, H⁺ costs −4.41 eV with the Fermi level at the valence-band top.", "The following capture's numbers are only for information, and aren't settled, since one of its two states isn't counted as stable. At a charge of −1 the defect can capture a hole from the valence-band top, which frees 6.31 eV. The atoms then move, by 11.7 amu^½ Å in mass-weighted distance, and give 2.94 eV to phonons, so the emission peaks at 3.38 eV. Of that relaxation, 0.30 eV is the correction for the cell's size, mostly for the ions' polarisation beyond it. The motion and its forces are only those within the cell. Any error in DD-RSH-CAM's gap passes into these energies. So this capture's relaxation may include a step from one well to another, which one pair of parabolas doesn't describe, and no phonon energy, Huang–Rhys factor, barrier or width is given. This capture is at the level (0/−1), 6.31 eV above the valence-band top and 2.06 eV below the conduction-band bottom. That isn't among the levels above, since the state at a charge of 0 misses being stable by 0.41 eV where it comes nearest. In that state, with one unpaired electron and 50% of the atoms' spin on one Ge, it has 1 O at 0.97 Å, and one O atom has moved 0.7 Å towards it.", "In our tests on oxides of Zn, Cd or main-group metals, DD-RSH-CAM's gap was usually wider than the measured one, in nine of them by 0.7 eV on average. So this gap may be too wide, and levels may lie nearer one edge or both than is given."]}, "run_times": ["HSE06 single point, with a search for lower states, in our DFT code, 2 runs (72 to 73 atoms): 219 to 794 s each on 8 vCPUs (AMD EPYC, Intel Xeon).", "HSE06 relaxation, with a search for lower states, in our DFT code, 6 runs (72 to 73 atoms): 307 to 748 s each on 8 vCPUs (AMD EPYC, Intel Xeon).", "HSE06 band edges of the host in our DFT code (9 atoms): 13 s on 16 vCPUs (AMD EPYC).", "HSE06 relaxation of the host's own cell in our DFT code (9 atoms): 27 s on 8 vCPUs (AMD EPYC).", "HSE06 band edges of the host in our DFT code (9 atoms): 71 s on 8 vCPUs (Intel Xeon).", "DD-RSH-CAM single point, with a search for lower states, in our DFT code, 2 runs (72 to 73 atoms): 548 to 637 s each on 8 vCPUs (AMD EPYC, Intel Xeon).", "DD-RSH-CAM relaxation, with a search for lower states, in our DFT code, 6 runs (72 to 73 atoms): 417 to 1,525 s each on 8 vCPUs (AMD EPYC, Intel Xeon).", "DD-RSH-CAM band edges of the host in our DFT code (9 atoms): 24 s on 16 vCPUs (AMD EPYC).", "DD-RSH-CAM relaxation of the host's own cell in our DFT code (9 atoms): 123 s on 8 vCPUs (Intel Xeon).", "DD-RSH-CAM band edges of the host in our DFT code (9 atoms): 52 s on 8 vCPUs (Intel Xeon).", "HSE06 single point of a reference in our DFT code (2 atoms): 5 s on 8 vCPUs (AMD EPYC).", "DD-RSH-CAM single point of a reference in our DFT code (2 atoms): 16 s on 8 vCPUs (AMD EPYC).", "r²SCAN single point, with a search for lower states, in our DFT code, 4 runs (72 to 73 atoms): 33 to 65 s each on 8 vCPUs (AMD EPYC, Intel Xeon).", "r²SCAN single point of a reference in our DFT code (2 atoms): 4 s on 8 vCPUs (AMD EPYC)."]}